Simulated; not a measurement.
{"formula": "Sr4Al6O12(SO4)", "space_group": "I-43m", "property": "orbital make-up of the electronic states", "method": {"name": "r²SCAN, with Löwdin's projections of the states", "program": "our DFT code", "known_error": "In our tests on 61 crystals, our DFT code and VASP agreed within 0.05 eV on a centre and 1 point on a share nine times in ten, but another choice of orbitals often changes a share by 10 to 60% of itself, and typically moves a centre by 0.1 eV, or by 0.3 for an early metal's d and 0.7 for a metal's p."}, "notes": ["Our DFT code projects the states on free atoms' orbitals, made orthogonal by Löwdin's method, and our own script averages over energy, so counts and shares are approximate.", "A shell's centre is the mean energy of the middle 80% of its filled states, over all its element's atoms, and its marks are the means around their 10% and 90% points. Its count includes its share of the bonds, so a formally empty shell has one too.", "What a shell has below the lowest energy that is counted, as in the 2s bands of N, O and F, is left out, so its count can be short.", "Energies are from the valence-band top, and states are counted down to −12 eV. A shell may have gaps between its marks, so its centre is a mean and needn't be a level. Weight in a distant band can pull a mark far out, and the centre too.", "The shares of the highest filled and the lowest empty state are means over any states that are degenerate with them. Those within 0.3 eV can differ, since a flatter band nearby can outweigh that state.", "The empty d shell of Sr is projected on for the shares, and not for the counts.", "The d shell of Sr is wide enough to take in part of the neighbours' states, so its weight in the filled states can be too high.", "The remaining notes are on the crystal's structure and ground state.", "A real form can lie above another if it is made at high pressure or temperature. DFT can also misrank two forms, as r²SCAN puts rutile above anatase, and hcp Co above bcc.", "The gap in r²SCAN is typically 20 to 30% too narrow, by our tests."], "caution": "Some of these results are doubtful; see the notes after them.", "values": {"filled_shells": {"Al 3p": {"electrons_per_atom": 0.7, "centre_eV": -2.53, "lower_mark_eV": -3.8, "upper_mark_eV": -1.0}, "S 3p": {"electrons_per_atom": 1.2, "centre_eV": -6.21, "lower_mark_eV": -6.2, "upper_mark_eV": -5.2}, "O 2p": {"electrons_per_atom": 5.2, "centre_eV": -1.83, "lower_mark_eV": -4.6, "upper_mark_eV": -0.3}}, "shares_within_0.3_eV_of_the_valence_band_top_percent": {"O 2p": 95, "Sr 4d": 2, "the rest": 2}, "shares_within_0.3_eV_of_the_conduction_band_bottom_percent": {"Sr 4d": 2, "O 2p": 2, "Al 3p": 1, "the rest": 94}, "shares_of_the_highest_filled_state_percent": {"O 2p": 97, "Sr 4d": 1, "the rest": 2}, "shares_of_the_lowest_empty_state_percent": {"Sr 4d": 2, "O 2p": 1, "the rest": 98}}, "structure": {"cell": {"a": 9.331}, "sites": [["Sr", "8c", 0.1966, 0.1966, 0.1966], ["Al", "12d", 0.25, 0.5, 0], ["S", "2a", 0, 0, 0], ["O", "8c", 0.4081, 0.4081, 0.4081], ["O", "24g", 0.153, 0.153, 0.454]], "relaxed_in": "r²SCAN", "starting_structure": "a calculated one from the Open Quantum Materials Database"}, "ground_state": {"method": "r²SCAN", "program": "our DFT code", "energy_above_hull_meV_per_atom": 23, "magnetic_order": "none"}, "notes_on_the_results": {"notes": ["The rest of the states lies in shells that aren't named, such as most elements' outer s, or in no orbital, as between the atoms. At the conduction-band bottom it is so large that the named shells are a poor description. Most metals' empty p shells aren't projected on, so their neighbours' counts and shares take in part of that weight.", "The remaining notes are on the crystal's structure and ground state.", "The crystal lies 23 meV per atom above another structure of this formula, in space group Aem2."]}, "run_times": {"this_property": ["Our DFT code, r²SCAN single point with density of states, 2 runs (27 atoms, 4×4×4 k-mesh, 9×9×9 k-mesh for the density of states): 32 s each on 16 vCPUs (AMD EPYC).", "Of these, the runs added for the analysis of the shells (methods run: r²SCAN) used 8.5 vCPU-minutes.", "Of these, the runs added for the analysis of the band edges (methods run: r²SCAN) used 8.5 vCPU-minutes.", "A calculation may also rest on runs that weren't added for it."]}}